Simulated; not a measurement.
{"formula": "Ca2Ir2Sb", "space_group": "C2/c", "property": "Mössbauer parameters", "of": {"nucleus": "121Sb"}, "method": {"name": "r²SCAN", "program": "dft", "known_error": "In our tests its isomer shifts missed 16 measured ones by 0.5 mm/s on average, and its quadrupole couplings missed 83 measured ones of various elements, three of them Sb's, by 10% in the median."}, "notes": ["The parameters are for atoms at rest. Velocities are for the γ ray of 37.13 keV. The coupling is eQVzz, for the ground level's tabulated quadrupole moment Q of −543 mb (Stone, IAEA, INDC(NDS)-0833, 2021).", "The isomer shift is against InSb, from the density at the nucleus by a straight line that is fitted to the measured shifts of 16 sites. In our tests that line put InSb itself at +0.47 mm/s, and not at zero. How well it ranks similar crystals hasn't been tested.", "Spin–orbit coupling is left out, which can move the gradients at and beside Ir and Sb. In our tests it moved some heavy elements' by next to nothing, and Bi's in Bi₂Se₃ by over half."], "values": {"sites": {"Sb": {"isomer_shift_mm_per_s": 1.91, "quadrupole_coupling_mm_per_s": -3.63, "Vzz_1e21_V_per_m2": 8.27, "asymmetry": 0.76, "Vzz_axis": "at 59° to its shortest bond (to Ir)"}}}, "structure": {"cell": {"a": 9.922, "b": 5.708, "c": 7.969, "beta": 102.36}, "sites": [["Ca", "8f", 0.1472, 0.1429, 0.1474], ["Ir", "8f", 0.14, 0.3603, 0.4987], ["Sb", "4e", 0, 0.6273, 0.25]], "relaxed_in": "r²SCAN", "starting_structure": "a calculated one from the Alexandria database"}, "ground_state": {"method": "r²SCAN", "program": "dft", "energy_above_hull_meV_per_atom": 77, "magnetic_order": "none"}, "notes_on_the_results": {"notes": ["By Löwdin's projections, Sb's valence shell holds 1.55 s and 3.56 p electrons, of which the p orbital along the axis of Vzz holds 1.14 electrons, and the two across it 1.21 each on average. These counts move charge from anions to cations, so they compare only between sites with like neighbours, and to about 0.03 electron. In our tests an imbalance of under 0.2 electron followed the gradient poorly. In a few test crystals an s electron was worth about −19 mm/s of shift, and a p electron +1."]}, "run_times": {"this_property": ["r²SCAN single point with electric field gradients, 2 runs (10 atoms): 19 s (847 k-points) and 37 s (1,920 k-points) on 16 vCPUs (AMD EPYC).", "r²SCAN single point (10 atoms, 405 k-points): 15 s on 16 vCPUs (AMD EPYC).", "Together these used 19 vCPU-minutes."]}}